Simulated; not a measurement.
{"title": "SF₄ breaking its S–F bond, on bare anatase TiO₂(101)", "sort": "an etchant's dissociation", "process": "chemical etching, by neutral molecules or atoms in a vacuum, with no ions, light or solvent", "equation": "the surface + SF₄(g) → F (on 1 Ti) + SF₃ (on 1 O)", "notation": "A star marks an atom that is bound to the rest of the solid, a dot a dangling bond, and (g) one molecule or atom in the gas.", "surface": "bare anatase TiO₂(101).", "molecules": ["SF₄, sulfur tetrafluoride"], "series": [{"series": "A molecule breaks one of its bonds on a bare surface (the surface: bare anatase TiO₂(101))", "what_changes": "the etchant", "here": "SF₄"}, {"series": "A molecule breaks one of its bonds on a bare surface (the etchant: SF₄)", "what_changes": "the surface and its site", "here": "bare anatase TiO₂(101)"}], "method": {"slab": "The slab was cut from the bulk crystal, with 4 corrugated layers, of which the lowest is held. Its back is bare and relaxed. For this record DFT relaxed all but the 36 held atoms of the slab's 144 (Ti₄₈O₉₆), in a periodic cell of 11.33 by 10.25 Å at 90° (1.16 nm²) that is 30 Å high. The cell's sides and the held atoms' places were set beforehand, with our DFT code, another plane-wave PAW code.", "dft": "Plane-wave PAW DFT in VASP 6.6.1, with a cutoff of 500 eV, the Γ point alone, Gaussian smearing of 0.01 eV and a dipole correction. Each gas is one molecule in a box, at the same cutoff. The PAW datasets are VASP's F_GW_new, O_GW_new, S_h and Ti_sv_GW, whose projectors are applied in real space on slabs. Structures were converged on r²SCAN+rVV10's own forces, to 0.03 eV/Å unless a doubt says otherwise, by our optimiser, in which a learned potential only chooses the next point. Each energy is then a single point from a fresh start, with its total moment held at a whole number. Where a closed shell on a slab had orbitals that polarise easily, or a narrow gap, a start with opposed moments was tried too, and a triplet if that won, if the gap was narrow or, in r²SCAN+rVV10, if one atom had filled and empty levels close together. A molecule with a small gap was tried at other total moments. Other methods began from r²SCAN+rVV10's moments, and on a slab kept an open shell's total. The lowest state is given, and that search can miss a lower one. The values in HSE06-D3(BJ), rev-vdW-DF2 and RPBE are such single points on r²SCAN+rVV10's structures, and not those methods' own minima or saddles. RPBE has no dispersion term, so can put a state that dispersion binds, as it does a large adsorbed molecule, far too high. Short launches in RPBE start each run, seed its spins, and print the charges of r²SCAN+rVV10's orbitals, which they then hold still. Their energies and forces, of which VASP can warn, aren't used. HSE06's exact exchange is on VASP's coarser grid (PRECFOCK = Fast), which by an estimate puts about 1% of such cases off by 0.02 to 0.05 eV, or over 10% of a small value.", "search": "Paths were searched with the potential PET-MAD (PET-MAD-S 1.6, learned from r²SCAN without spin), with D3(BJ) added. From 4 choices of reacting atoms it relaxed 112 poses with the bonds half made, tried to climb from 17 of them to saddles, and drove the bonds from 10 other starts, and found 22 paths, repeats included. One of the lowest paths was then tried in DFT. A lower path, or another reaction altogether, may exist. Any barrier between the gas and the path's start wasn't searched for in DFT. Beside those counts, a second search from 40 new starts, with another learned potential, offered DFT two further paths. The lowest product was sought from poses of the whole gas, and then by 214 relaxations in another learned potential, with the fragments set down at random sites or as in like cases' products. DFT relaxed 5 of the forms that those searches gave. The times that are listed leave out those searches' runs on the potentials.", "zero_point_terms": "They are harmonic, from the vibrations of 14 atoms at and around the reacting bonds, with all the others held. DFT's are from central differences of 0.03 Å, which soften the turning of an X–H, so that a free H₂'s or HF's reads up to about 200i cm⁻¹. "}, "known_errors": ["This sort of step hasn't been checked against measurements. Where 17 saddles from the same search were set against experiments, mostly for small molecules on silicon and metals, r²SCAN+rVV10's energy from the gas was off by 0.38 eV on average (70% of their mean size), and too low in 16. These checks, and any counts of repeated searches, are from calculations in our DFT code, another code. The quickest 26 of 28 steps that were searched afresh in both codes had the same sort of outcome, though in one a search found only a part of the path. Their r²SCAN+rVV10 barriers and other energies differed by a mean 0.018 eV (under 2%), and by at most 0.05 eV but for two reaction energies (0.13 and 0.28 eV), whose searches probably found different products. The other 2 weren't compared.", "In a random 44 steps with a whole barrier, a harder search from another seed moved that by a mean 0.04 eV (3%), and lowered no highest saddle by over 0.05 eV, but in two it found only a barrier 0.3 or 0.5 eV (5 or 48%) higher. Of eight with a partial or stray path, it lowered one by 1.05 eV (75% of those barriers' mean). Of 11 with no barrier, it gave a saddle in one. ", "Energies are electronic ones, extrapolated to no smearing, with no zero-point, thermal or entropy terms and no spin–orbit coupling. They hold for this slab and coverage, and the slab's size wasn't varied for this case."], "reacting_bonds": {"mechanism_searched": "One S–F bond parts. The halves were drawn towards open atoms of the surface, but are free to end anywhere, or to part further.", "site_and_mechanism": "with F drawn to Ti and S to O", "bonds_to_break": ["F148–S145"], "pairs_that_the_search_drew_together": ["Ti133–F148", "O141–S145"]}, "outcome": "No barrier was found along this path. DFT followed it downhill to the reacted state. It starts 0.26 eV below the reactants apart, with the gas's nearest atom 3.3 Å from one of the surface's. The gas can also stay whole, as the adsorbed complex, and the barrier from that is unknown. The lowest product found with no other bond of the gas parted is F (on 1 Ti) + SF₃ (on 1 O and 2 Ti). Its adsorption energy is that of a form with one S–F bond stretched by about a quarter, so the molecule is barely whole.", "values": [{"quantity": "barrier from the path's start to its end", "definition": "No saddle was found, in r²SCAN+rVV10. The other methods didn't test that.", "eV": {"r²SCAN+rVV10": 0.0}}, {"quantity": "adsorption energy", "definition": "The energy of the adsorbed complex less that of the reactants apart. It's negative where the gas binds, before it reacts. Only places near the reacting sites were searched.", "eV": {"r²SCAN+rVV10": -1.14, "HSE06-D3(BJ)": -0.96, "rev-vdW-DF2": -0.95, "RPBE": 0.01}, "agreement": "The slab's 3 methods with dispersion agree on the sign, and span 0.19 eV, or 17% of r²SCAN+rVV10's value.", "zero_point_term_to_add_eV": {"r²SCAN+rVV10": 0.02}}, {"quantity": "reaction energy", "definition": "The energy of the path's end less that of the reactants apart. It's negative where the step releases energy. The product is the minimum in which this path ends, and may not be the lowest.", "eV": {"r²SCAN+rVV10": -1.1, "HSE06-D3(BJ)": -1.01, "rev-vdW-DF2": -0.91, "RPBE": -0.2}, "agreement": "The slab's 3 methods with dispersion agree on the sign, and span 0.19 eV, or 17% of r²SCAN+rVV10's value. RPBE, without dispersion, has the same sign as r²SCAN+rVV10.", "zero_point_term_to_add_eV": {"r²SCAN+rVV10": 0.01}}, {"quantity": "reaction energy to the lowest product found", "definition": "The energy of the same bond's splitting, to the lowest product of a separate search over sites and conformers, which a learned potential proposed and DFT relaxed. No path to that product was calculated. This case's series take this value. In it S145 is bonded to O131, F147, F149 and F148; F146 is bonded to Ti134.", "eV": {"r²SCAN+rVV10": -1.67, "HSE06-D3(BJ)": -1.41, "rev-vdW-DF2": -1.43, "RPBE": -0.58}, "agreement": "The slab's 3 methods with dispersion agree on the sign, and span 0.26 eV, or 16% of r²SCAN+rVV10's value. RPBE, without dispersion, has the same sign as r²SCAN+rVV10."}], "states": {"about": "All of these are r²SCAN+rVV10's, unless a key names another method. An atom's number is its place in the cell, and a bonded neighbour is any atom within about 1.3 times the sum of the covalent radii, which at a saddle can be a mere contact. Energies count from the surface before the step, with any arriving gas far away. A slab's gap and edges are those of the whole thin slab at its k-points, surface states and underside included, so they aren't the material's own. Where a molecule has no bound empty level, its LUMO is a state of its box. The dipole is the whole cell's, and is positive where its positive end is on top. Bader's charges are from VASP's smooth valence density, in basins that critic2 found, and in tests lay up to 0.23 e from those of our DFT code (about 6% of Si's, and 10% of H's). ", "in_order": [{"state": "the surface before the step", "is": "a minimum", "bonded_neighbours_Å": {"Ti133": "O109 1.77, O139 1.82, O128 1.97, O127 1.97, O123 2.03", "O141": "Ti135 1.82, Ti117 1.84"}, "bader_charges_e": {"Ti133": 2.27, "O141": -1.03}, "gap_eV": {"r²SCAN+rVV10": 2.89, "HSE06-D3(BJ)": 4.04}, "band_edges_from_the_vacuum_eV": {"r²SCAN+rVV10": {"highest_filled": -7.85, "lowest_empty": -4.97}, "HSE06-D3(BJ)": {"highest_filled": -8.58, "lowest_empty": -4.54}}, "dipole_e_Å": 0.0}, {"state": "the arriving gas", "is": "a molecule of SF₄", "lengths_Å": {"F148–S145": 1.67}, "bonded_neighbours_Å": {"S145": "F146 1.56, F147 1.56, F148 1.67, F149 1.67", "F148": "S145 1.67"}, "bader_charges_e": {"S145": 2.6, "F148": -0.65}, "homo_lumo_gap_eV": {"r²SCAN+rVV10": 5.7, "HSE06-D3(BJ)": 7.05}}, {"state": "the adsorbed complex", "is": "a minimum off the path, the lowest that was found with the gas whole, which may lie at another site", "energy_eV": -1.14, "lengths_Å": {"F148–S145": 1.58, "F149–Ti134": 1.95, "S145–O143": 2.42}, "bonded_neighbours_Å": {"Ti134": "O140 1.81, O110 1.92, O128 1.98, O130 1.99, O125 2.10, F149 1.95", "O143": "Ti137 1.86, Ti119 1.91", "S145": "F146 1.55, F147 1.56, F148 1.58, F149 2.13", "F148": "S145 1.58", "F149": "Ti134 1.95, S145 2.13"}, "bader_charges_e": {"Ti134": 2.36, "O143": -1.09, "S145": 2.6, "F148": -0.66, "F149": -0.68, "sum over the atoms from the gas": -0.02}, "gap_eV": {"r²SCAN+rVV10": 2.88, "HSE06-D3(BJ)": 4.03}, "dipole_e_Å": 0.16, "other_bonds_since_the_reactants": "Ti134–F149 formed"}, {"state": "the path's start", "is": "no minimum, but the point from which DFT's free relaxation began, as the potential's search placed it", "energy_eV": -0.26, "lengths_Å": {"F148–S145": 1.69, "Ti133–F148": 3.58, "O141–S145": 3.37}}, {"state": "the path's end", "is": "a minimum", "energy_eV": -1.1, "lengths_Å": {"F148–S145": 2.84, "Ti133–F148": 1.8, "O141–S145": 1.76}, "bonded_neighbours_Å": {"Ti133": "F148 1.80, O139 1.82, O127 1.96, O128 2.02, O109 2.08, O123 2.12", "O141": "S145 1.76, Ti135 1.98, Ti117 2.07", "S145": "F146 1.56, F149 1.57, F147 1.66, O141 1.76", "F148": "Ti133 1.80"}, "bader_charges_e": {"Ti133": 2.37, "O141": -1.16, "S145": 2.5, "F148": -0.64, "sum over the atoms from the gas": -0.08}, "gap_eV": {"r²SCAN+rVV10": 2.89, "HSE06-D3(BJ)": 4.03}, "dipole_e_Å": -0.23}]}, "structures": {"about": "Positions in Å of the reacting groups and the atoms that hold them, with the vacuum along +z. The minima and saddles are r²SCAN+rVV10's. The slab is periodic in its plane, so two bonded atoms may be printed a cell apart.", "the path's start": "O109 1.89 1.97 16.46; Ti117 3.77 -1.32 17.41; O123 1.89 -0.93 17.40; O127 0.00 0.52 18.17; O128 3.78 0.52 18.17; Ti133 1.89 1.03 17.97; Ti135 3.77 -4.10 17.94; O139 1.89 2.64 18.83; O141 3.76 -2.50 18.82; S145 2.78 -1.96 22.00; F146 1.30 -2.44 22.12; F147 2.89 -1.01 23.23; F148 2.20 -0.63 21.12; F149 3.20 -3.22 23.00", "the path's end": "O109 1.88 2.01 16.53; Ti117 3.74 -1.16 17.21; O123 1.89 -0.88 17.34; O127 -0.03 0.55 18.14; O128 3.82 0.55 18.07; Ti133 1.87 0.99 18.34; Ti135 3.75 -4.14 17.86; O139 1.89 2.72 18.90; O141 3.77 -2.43 18.84; S145 3.87 -1.86 20.51; F146 2.47 -2.49 20.75; F147 3.94 -1.51 22.12; F148 1.99 0.18 19.95; F149 4.77 -3.12 20.80"}, "run_times": ["search for the step's paths with the learned potential PET-MAD and D3(BJ) (149 atoms): 6,662 s on 16 vCPUs (AMD EPYC).", "starts for a second search with the learned potential PET-MAD and D3(BJ) (149 atoms): 526 s on 8 vCPUs (AMD EPYC).", "searches for saddles and their ends with a learned potential, and not DFT (149 atoms): 90 s on one shared H100.", "single points on a second search's paths with the learned potential PET-MAD and D3(BJ) (149 atoms): 187 s on 4 vCPUs (AMD EPYC).", "r²SCAN+rVV10 relaxation in VASP, with the learned potential PET-MAD choosing the steps, 9 runs (144 to 149 atoms): 643 to 3,136 s each on 32 vCPUs (AMD EPYC, Intel Xeon).", "r²SCAN+rVV10 single point in VASP, after a rough start in RPBE, 11 runs (144 to 149 atoms): 359 to 734 s each on 32 vCPUs (AMD EPYC, Intel Xeon).", "r²SCAN+rVV10 relaxation of a molecule in VASP, with the learned potential PET-MAD choosing the steps (5 atoms): 310 s on 8 vCPUs (AMD EPYC).", "r²SCAN+rVV10 single point of a molecule in VASP, after a rough start in RPBE (5 atoms): 101 s on 8 vCPUs (AMD EPYC).", "r²SCAN+rVV10 search for saddles and their ends in VASP, with the learned potential PET-MAD choosing the steps (149 atoms): 6,565 s on 32 vCPUs (AMD EPYC).", "rev-vdW-DF2 single point in VASP, after a rough start in RPBE, 4 runs (144 to 149 atoms): 518 to 638 s each on 16 vCPUs (AMD EPYC, Intel Xeon).", "RPBE single point in VASP, after a rough start in RPBE, 4 runs (144 to 149 atoms): 560 to 959 s each on 16 vCPUs (AMD EPYC, Intel Xeon).", "HSE06-D3(BJ) single point in VASP, after a rough start in RPBE, 4 runs (144 to 149 atoms): 2,000 to 4,500 s each on 32 vCPUs (AMD EPYC, Intel Xeon).", "rev-vdW-DF2 single point of a molecule in VASP, after a rough start in RPBE (5 atoms): 42 s on 8 vCPUs (AMD EPYC).", "RPBE single point of a molecule in VASP, after a rough start in RPBE (5 atoms): 24 s on 8 vCPUs (AMD EPYC).", "HSE06-D3(BJ) single point of a molecule in VASP, after a rough start in RPBE (5 atoms): 31 s on 8 vCPUs (AMD EPYC).", "r²SCAN+rVV10 force constants by finite differences in VASP, 3 runs (144 to 149 atoms): 7,178 to 17,888 s each on 32 vCPUs (AMD EPYC, Intel Xeon).", "r²SCAN+rVV10 force constants by finite differences in VASP (5 atoms): 965 s on 8 vCPUs (Intel Xeon)."]}